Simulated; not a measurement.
{"formula": "Ni2ScTaO6", "space_group": "R3", "property": "orbital make-up of the electronic states", "method": {"name": "r²SCAN+U (U = 2.4 eV on Ni), with Löwdin's projections of the states", "program": "our DFT code", "known_error": "In our tests on eleven compounds of Cr to Ni, VASP's U, which acts on other orbitals than our DFT code's, gave the d states 1 to 9 points more of the valence edge, in one made the lowest empty state another band's, and moved the d states' centre up by up to 0.4 eV and the anion's p down by up to 0.6 in the five where those were compared, while another choice of orbitals often changes a share by 10 to 60% of itself."}, "notes": ["Our DFT code projects the states on free atoms' orbitals, made orthogonal by Löwdin's method, and our own script averages over energy, so counts and shares are approximate.", "A shell's centre is the mean energy of the middle 80% of its filled states, over all its element's atoms, and its marks are the means around their 10% and 90% points. Its count includes its share of the bonds, so a formally empty shell has one too.", "What a shell has below the lowest energy that is counted, as in the 2s bands of N, O and F, is left out, so its count can be short.", "Energies are from the valence-band top, and states are counted down to −12 eV. A shell may have gaps between its marks, so its centre is a mean and needn't be a level. Weight in a distant band can pull a mark far out, and the centre too.", "The U lowers the filled states of the shell that it acts on and raises the empty ones, so these figures depend on its size.", "The shares of the highest filled and the lowest empty state are means over any states that are degenerate with them. Those within 0.3 eV can differ, since a flatter band nearby can outweigh that state.", "The rest of the states lies in shells that aren't named, such as most elements' outer s, or in no orbital, as between the atoms. Most metals' empty p shells aren't projected on, so their neighbours' counts and shares take in part of that weight.", "The d shell of Sc is wide enough to take in part of the neighbours' states, so its weight in the filled states can be too high.", "These states are calculated without spin–orbit coupling, which would split Ta 5d.", "The remaining notes are on the crystal's structure and ground state.", "In our tests on oxides of divalent Mn or Ni, the gap in r²SCAN with a U was mostly too narrow, by up to 1.8 eV.", "r²SCAN+U can choose the wrong magnetic order, or give one to a crystal that really has none."], "values": {"filled_shells": {"Ni 3d": {"electrons_per_atom": 8.2, "centre_eV": -2.58, "lower_mark_eV": -5.1, "upper_mark_eV": -0.7}, "Sc 3d": {"electrons_per_atom": 1.2, "centre_eV": -3.24, "lower_mark_eV": -5.3, "upper_mark_eV": -1.0}, "Ta 5d": {"electrons_per_atom": 2.3, "centre_eV": -4.32, "lower_mark_eV": -5.6, "upper_mark_eV": -1.9}, "O 2p": {"electrons_per_atom": 5.0, "centre_eV": -2.85, "lower_mark_eV": -5.2, "upper_mark_eV": -0.7}}, "shares_within_0.3_eV_of_the_valence_band_top_percent": {"O 2p": 63, "Ni 3d": 33, "Sc 3d": 1, "Ta 5d": 1, "the rest": 2}, "shares_within_0.3_eV_of_the_conduction_band_bottom_percent": {"Ni 3d": 60, "Ta 5d": 25, "O 2p": 8, "Sc 3d": 4, "the rest": 3}, "shares_of_the_highest_filled_state_percent": {"O 2p": 65, "Ni 3d": 31, "Sc 3d": 1, "the rest": 2}, "shares_of_the_lowest_empty_state_percent": {"Ni 3d": 58, "Ta 5d": 28, "O 2p": 6, "Sc 3d": 4, "the rest": 4}}, "structure": {"cell": {"a": 5.157, "c": 14.142}, "sites": [["Ni", "3a", 0, 0, 0], ["Ni", "3a", 0, 0, 0.4987], ["Sc", "3a", 0, 0, 0.7046], ["Ta", "3a", 0, 0, 0.2012], ["O", "9b", 0.0266, 0.3435, 0.2649], ["O", "9b", 0.0371, 0.6679, 0.769]], "relaxed_in": "r²SCAN+U (U = 2.4 eV on Ni)", "starting_structure": "a calculated one from the Alexandria database"}, "ground_state": {"method": "r²SCAN+U", "program": "our DFT code", "energy_above_hull_meV_per_atom": 39, "magnetic_order": "ferrimagnetic"}, "notes_on_the_results": {"notes": ["The remaining notes are on the crystal's structure and ground state.", "Its opposed Ni moments are equal, as in an antiferromagnet, and it counts as ferrimagnetic only because no symmetry relates their sites."]}, "run_times": {"this_property": ["Our DFT code, r²SCAN+U single point with density of states (10 atoms, 6×6×6 k-mesh, 13×13×13 k-mesh for the density of states, spin-polarised): 44 s on 16 vCPUs (AMD EPYC)."]}}